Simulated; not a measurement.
{"formula": "Ca4ReN5", "space_group": "I4", "property": "refractive index and optical absorption", "method": {"name": "r²SCAN by independent particles, moved to HSE06's gap, without excitons, local fields, phonons or spin–orbit coupling", "program": "dft", "known_error": "In our tests on 54 crystals with direct gaps over 1.2 eV, it missed the refractive index measured below the gap by 3% on average, while Abbe numbers were about a quarter too high, and absorption near the edge was often only half the measured."}, "notes": ["If p, d or f levels of Re form a band edge, spin–orbit coupling mixes them, which can brighten a weak or forbidden transition, though not one that parity forbids, and can shrink the spread between polarisations.", "The onsets share the error of HSE06's gap. In our tests on 150 semiconductors to which it gave 1 to 4 eV, HSE06 missed the measured gap by 0.3 eV on average, and was up to about 1 eV too narrow in ionic ones.", "Coordinates of k are in the reciprocal axes of the conventional cell.", "The remaining notes are on the crystal's structure and ground state.", "The gap in r²SCAN is typically 20 to 30% too narrow, by our tests."], "caution": "Some of these results are doubtful; see the notes after them.", "structure": {"cell": {"a": 7.404, "c": 5.045}, "sites": [["Ca", "8c", 0.1052, 0.3012, 0], ["Re", "2a", 0, 0, 0.4392], ["N", "2a", 0, 0, 0.0853], ["N", "8c", 0.0821, 0.2534, 0.5083]], "relaxed_in": "r²SCAN", "starting_structure": "a calculated one from the Alexandria database"}, "values": {"refractive_index_at_long_wavelengths": 2.68, "electronic_permittivity": 7.18, "refractive_index_at_589_nm": 3.04, "refractive_index_at_589_nm_by_polarisation": {"across c": 3.25, "along c": 2.56}, "birefringence_at_long_wavelengths": 0.399, "birefringence_at_589_nm": 0.693, "abbe_number": null, "onset_of_direct_absorption_at_1_per_μm_eV": 2.58, "onset_above_band_gap_eV": 0.09, "onset_of_direct_absorption_at_10_per_μm_eV": 2.71, "direct_absorption_at_589_nm_per_μm": 0, "efficiency_of_an_ideal_solar_cell_0.5_μm_thick_by_direct_absorption_percent": 10.6}, "ground_state": {"method": "r²SCAN", "program": "dft", "energy_above_hull_meV_per_atom": 0, "magnetic_order": "none"}, "notes_on_the_results": {"notes": ["Every transition is moved up by 0.70 eV, which makes the least direct gap 2.57 eV, as in HSE06. The band gap in HSE06 is 2.48 eV, and without phonons nothing is absorbed between the two.", "The transition across r²SCAN's least direct gap, at a point near k = (0.06, 0.72, 0), is weak: its Kane energy 2|p|²/m is 0.02 eV, as a mean over polarisations (0.02 across c and 0.01 along c). No transition at that point up to 3.0 eV higher has a mean Kane energy of 1 eV.", "Some polarisation reaches 1 per μm at 2.57 eV, and at 2.66 eV all of them do, a spread of 0.09 eV. By axis, it is first reached at 2.57 eV across c and 2.66 eV along c.", "Up to 10 eV, the mean ε₂, smoothed by 0.1 eV, has 5 peaks, of which the lowest in energy and the most prominent are 9.4 at 3.0 eV, 5.4 at 5.5 eV, 6.6 at 7.3 eV and 6.3 at 9.4 eV.", "The mean index rises by 0.6251 from 656 to 486 nm, for an Abbe number of 3.3, which doesn't count, since the crystal absorbs at or near those wavelengths.", "Sunlight (AM1.5G) offers 6.4 mA/cm² above the band gap of 2.48 eV, of which a film 500 nm thick on a mirror, with no reflection at its front, absorbs 5.3 by direct transitions. With only the radiative loss of a perfect absorber with that gap, a film's efficiency would be 10.6%.", "Spin–orbit coupling, which is left out, narrows the least direct gap by 0.07 eV, and may move the onsets by as much."]}, "run_times": {"this_property": ["HSE06 single point with band energies (10 atoms, 81 k-points, bands at 8 k-points): 18 s on 16 vCPUs (AMD EPYC).", "r²SCAN single point with independent-particle optics (10 atoms, 160 k-points, 80-point k-mesh for the optics, 96 bands, k·p interpolation between the k-points): 61 s on 4 vCPUs (Intel Xeon).", "r²SCAN single point with independent-particle optics (10 atoms, 160 k-points, 1 k-point for the optics, 40 empty bands): 14 s on 4 vCPUs (AMD EPYC).", "Together these used 9.8 vCPU-minutes."]}}